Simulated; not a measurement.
{"material": "amorphous Si₈₄Mg₁₆ oxynitride with 69% N", "nominal_atomic_percent": {"Mg": 6.76, "N": 39.86, "O": 17.91, "Si": 35.47}, "how_its_cells_were_made": "The learned potential PET-MAD-S 1.6 cooled 6 melts of about 100 atoms (starting temperature 3900 to 4100 K) at 85 to 91 K/ps, with its pressure corrected to DFT's, to 45% of their starting temperature, and then to 300 K in a few ps. VASP, in r²SCAN+rVV10 without spin, then relaxed each glass's atoms and volume at 0 K. Springs kept the hot anions from pairing. So fast a quench leaves more disorder than a real glass has, and the composition may really crystallise or unmix.", "cell": "Number 5 of 6. One cell's values scatter about the glass's.", "atoms_in_the_cell": {"Mg": 7, "N": 40, "O": 19, "Si": 36}, "structure": {"method": "A learned potential's quench, last relaxed in r²SCAN+rVV10 by our DFT code.", "cubic_cell_side_angstrom": 10.416, "positions_angstrom": {"Mg": [[8.24, 0.77, 2.87], [5.18, 3.59, 3.17], [8.03, 7.53, 1.42], [4.19, 4.7, 7.09], [5.79, 9.43, 1.54], [4.2, 4.36, 0.41], [4.12, 7.53, 5.22]], "N": [[5.51, 8.13, 8.27], [7.96, 5.53, 1.41], [9.92, 10.14, 2.08], [6.74, 3.89, 4.63], [1.18, 8.85, 4.1], [10.02, 3.68, 0.85], [6.31, 8.42, 5.54], [7.26, 2.63, 2.39], [0.17, 6.49, 5.43], [1.5, 3.27, 2.5], [2.52, 8.22, 6.33], [4.26, 7.48, 0.54], [3.63, 7.88, 3.21], [6.26, 7.57, 2.47], [8.92, 7.89, 3.48], [8.33, 1.74, 10.37], [9.19, 10.08, 8.78], [7.79, 2.89, 7.52], [9.49, 7.66, 0.01], [5.05, 2.77, 7.29], [1.44, 0.03, 8.09], [9.4, 2.45, 4.04], [2.08, 5.08, 7.34], [4.08, 10.4, 7.45], [3.25, 1.8, 9.28], [3.98, 2.42, 1.53], [1.22, 3.88, 5.11], [6.7, 9.92, 3.45], [9.83, 1.26, 6.63], [0.86, 1.17, 0.28], [9.67, 4.35, 6.93], [1.61, 8.74, 0.74], [9.42, 4.81, 3.44], [6.91, 5.78, 6.97], [4.38, 10.03, 10.4], [2.41, 0.29, 2.44], [6.51, 0.52, 8.36], [0.58, 5.93, 1.48], [2.26, 4.28, 10.24], [4.12, 5.59, 8.95]], "O": [[7.6, 6.36, 4.62], [2.55, 2.19, 6.76], [7.42, 9.35, 10.3], [8.35, 4.96, 9.16], [5.92, 1.39, 0.35], [0.11, 2.42, 8.81], [6.36, 0.95, 5.74], [9.29, 10.26, 4.53], [6.34, 3.87, 0.06], [4.61, 5.31, 2.18], [10.33, 8.93, 6.55], [1.4, 6.67, 9.43], [1.22, 1.27, 4.71], [3.04, 8.46, 8.9], [6.46, 6.51, 9.98], [4.11, 10.06, 4.57], [8.13, 7.87, 7.94], [4.87, 5.7, 5.37], [3.41, 2.44, 4.13]], "Si": [[7.8, 0.38, 9.46], [7.31, 5.22, 10.36], [6.45, 1.84, 7.16], [10.27, 10.23, 7.49], [8.02, 3.47, 3.65], [9.26, 6.4, 4.32], [5.2, 9.81, 8.6], [0.66, 7.26, 0.32], [9.95, 2.24, 0.04], [7.0, 2.52, 0.76], [7.07, 8.19, 3.85], [8.69, 8.54, 9.31], [4.25, 1.35, 0.25], [2.85, 9.35, 3.55], [8.07, 4.66, 7.59], [10.03, 1.19, 4.98], [0.76, 5.04, 6.34], [9.5, 2.7, 7.41], [1.03, 10.26, 1.39], [3.19, 8.71, 0.08], [6.73, 7.6, 7.15], [6.46, 5.35, 5.35], [2.37, 5.43, 8.97], [5.77, 10.1, 4.89], [1.25, 4.31, 1.08], [10.05, 9.22, 3.46], [4.66, 6.96, 2.19], [1.61, 1.33, 9.18], [3.83, 1.7, 7.64], [0.3, 3.6, 3.72], [2.71, 9.34, 7.57], [2.74, 2.03, 2.59], [2.19, 2.49, 5.25], [1.01, 8.06, 5.64], [9.49, 5.1, 1.63], [4.96, 6.93, 9.46]]}}, "density": {"method": "The volume that VASP's r²SCAN+rVV10 gave after the learned potential's quench.", "known_error": "It was 4% from the measured density (root mean square) in 45 oxide glasses and dense films.", "g_per_cm3": 3.01}, "thermal_conductivity": {"method": "Calculated by the harmonic theory of Allen and Feldman, in r²SCAN+rVV10 without spin, by our plane-wave PAW DFT code. That relaxed the cell's atoms again at its volume, to 0.003 eV/Å, and found its force constants by perturbation theory, at 500 eV and Γ. They were interpolated to 4×4×4 wavevectors, with the long-ranged forces of the Born charges. A mode's diffusivity sums its couplings to the others by the heat flux, and we gave that sum's delta function a Gaussian's standard deviation of 1.6 meV, which is four spacings of the lower half of the modes. The modes have Bose–Einstein statistics, and the structure is frozen at every temperature. Anharmonicity, the long free paths of sound waves, any electrons' heat and a film's interfaces are left out.", "known_error": "It usually reads low, and it failed its check on films. For about 55 bulk oxide glasses at room temperature, it gave a median 0.8 of the measured value, and 0.65 to 1.1 for eight in ten. About a quarter of those were measured as diffusivities, which we multiplied by our own heat capacities. For 19 oxide and nitride films the median was 0.8 too, but that range was 0.5 to 1.6, and it predicted the changes between one laboratory's films no better than assuming none. In–Zn and In–Ga–Zn oxides read 0.45 to 0.75, and no oxide of Hf or Zr could be checked. Other temperatures are nearly unchecked, and the cold values can be much lower still, as Si₃N₄'s was at 100 K.", "cautions": ["Some of these results are doubtful; see the notes after them."], "at_300_k_w_per_m_k": 1.34, "along_x_y_and_z_at_300_k_w_per_m_k": [1.39, 1.32, 1.33], "by_temperature_w_per_m_k": {"100 K": 0.518, "150 K": 0.822, "200 K": 1.05, "250 K": 1.22, "300 K": 1.34, "400 K": 1.51, "500 K": 1.62, "600 K": 1.68}, "notes_on_the_results": {"cautions": ["In this cell, halving or doubling the Gaussian changes the value at 100 K by 15%."]}}, "dielectric_response": {"method": "Perturbation theory in r²SCAN+rVV10 by our DFT code, on a shifted 2×2×2 mesh, with the ions' part from the harmonic modes at Γ. One soft mode can dominate that part in a cell.", "known_error": "These weren't themselves checked against measurements. In 356 oxide cells both constants were a median 2% above those of a method in VASP, whose static constant erred by about 25% against measured oxides. That one was 1.6 to 1.8 times too high for five of nine films with much La or Zr, and only 0.4 to 0.6 of the four highest measured constants, those of Nb₂O₅, SrTa₂O₆, LaLuO₃ and a bismuth borate.", "electronic_dielectric_constant": 3.64, "static_dielectric_constant": 8.32, "mean_born_charges_e": {"Mg": 2.12, "N": -2.34, "O": -2.03, "Si": 3.26}}, "run_times": ["r²SCAN+rVV10 relaxation, perturbation theory with a field and Allen–Feldman sums in our DFT code (102 atoms): 371 s on 16 vCPUs (AMD EPYC)."]}